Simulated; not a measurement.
{"material": "amorphous SiO₂/largely crystalline HfO₂ with an oxide layer of 50% Mg and 50% Zr", "family": "dipole layers between amorphous silica and largely crystalline hafnia", "design": {"dopant": "Zr", "codopant": "Mg", "share": 50}, "added_cations_1e14_per_cm2": {"Mg": 3.63, "Zr": 3.63}, "method": "Learned potentials made this structure. NEP89 quenched the two films, and PET-MAD relaxed them, and then, with every mass set to 25 u, melted the middle of the stack at 5000 K, held it at 3200 K for 4.5 ps, cooled it to 1400 K in 9 ps and then to 100 K, and relaxed it. r²SCAN at 500 eV (PAW, Γ point, dipole correction) then relaxed it for up to 12 steps, towards 0.12 eV/Å. Atoms tagged 0 stayed where the potentials put them, and those tagged 2 moved as one body. The undoped stacks' and crystalline oxides' values were calculated beforehand in the DFT code, with the same PAW files. A threshold shift is the vacuum step of a blank, which is the same stack with a layer of HfO₂, less this stack's.", "check_against_measurements": "This method missed its check: for six elements, differences between mean shifts were 0.32 V off, where 0.25 was allowed and predicting no change gives 0.44. That supports a large change's direction, and not its size. The other quantities are unchecked. No measured shift was compared for Zr.", "limits": "There is no silicon channel, gate metal or fixed charge, and the layer was put at the interface by hand. The potentials have no explicit long-range electrostatics. PET-MAD's energies favour large dipoles more than r²SCAN's do, so it probably exaggerates differences between layers. The slab's free faces can set its gap. The melt's height is fixed by an assumed volume for each oxide, which the added thickness mostly repeats.", "note": "This is one small glass. Its step scatters from glass to glass by 0.6 to 1.2 V, depending on the layer, so only the mean of many is a prediction. A state's shares are as the DFT code divides it among the atoms, and another division would give other shares.", "zero_of_the_shifts": "The blank only adds HfO₂ to HfO₂, which should shift nothing, yet its vacuum step lies 0.26 ± 0.05 V from that of the stack with no layer, for an unknown cause. So the zero of these shifts is unsure by about that much, and those from the blank were mostly more negative than the measured ones. This layer's mean shift is negative from the blank and positive from the stack with no layer, so the calculation doesn't show which way it moves a threshold.", "threshold_shift_of_all_cells_V": {"mean": -0.186, "standard_error": 0.068, "cells": 127, "mean_from_the_stack_with_no_layer": 0.075}, "r2SCAN": {"vacuum_step_hafnia_less_silica_eV": -0.617, "slab_gap_eV": 4.293, "highest_filled_state_shares": {"O": 0.94, "Si": 0.01, "Hf": 0.03, "Mg": 0.01, "Zr": 0.0}, "lowest_empty_state_shares": {"O": 0.31, "Si": 0.0, "Hf": 0.1, "Mg": 0.0, "Zr": 0.59}, "threshold_shift_V": -1.306, "largest_force_left_eV_per_angstrom": 0.086, "dopants": {"Mg": {"effective_coordination_number": 3.98, "oxygen_bond_angstrom": 1.996, "share_of_its_oxygens_on_Si": 0.47, "share_of_its_oxygens_on_Hf": 0.6}, "Zr": {"effective_coordination_number": 5.58, "oxygen_bond_angstrom": 2.121, "share_of_its_oxygens_on_Si": 0.11, "share_of_its_oxygens_on_Hf": 0.83}}, "Si_O_Si_bridges": 44, "oxygens_on_one_Si": 8, "O_O_bonds": 0}, "structure_from_the_learned_potentials": {"cell_angstrom": [10.5, 10.5, 29.0], "elements": "O O O O O Si O Si O O O O Si O Si O Si O Si O O O O Si O Si Si Si O Si O O O Si O Si Si O Si Si O O Si O O Si O Si O O O O O O O Si Si O O O O Si O O O O O O Si O O Si O O O O Hf O Hf Hf Hf Hf O O O O O O O Hf O O O O O O Hf O Hf Hf O O O O O O Hf O O O O Hf O Hf O O O Hf O Hf O O O O Hf O O O O O Hf Hf Hf O O Hf Hf O O Hf O Hf Hf Hf O Mg Zr O Zr O O O Mg O Mg Zr Zr O O O O Mg O O", "tags": "11101000101010011001111111101001000111111101001000110011101000000100001011211122222121222121112122121111212211212121222222112212221211111211211211111111111111111111", "positions_angstrom": [[4.109, 1.812, 10.538], [2.38, 7.537, 9.898], [5.066, 3.882, 17.863], [7.817, 4.798, 8.214], [0.255, 4.346, 12.282], [1.522, 1.25, 6.463], [5.402, 3.393, 7.957], [4.64, 0.647, 6.594], [7.034, 8.315, 11.825], [2.52, 8.545, 5.643], [4.317, 4.659, 10.0], [1.077, 5.396, 6.943], [4.567, 0.467, 9.742], [9.558, 6.74, 8.175], [8.636, 4.002, 7.057], [9.548, 0.946, 9.622], [3.242, 7.46, 11.258], [3.071, 0.876, 6.349], [10.462, 2.067, 8.816], [4.792, 7.722, 10.754], [2.427, 8.487, 12.241], [7.317, 6.709, 9.785], [3.898, 1.244, 13.229], [9.872, 5.679, 11.927], [10.098, 1.712, 12.09], [0.772, 8.458, 12.284], [6.635, 9.901, 11.979], [1.106, 8.886, 6.36], [5.913, 5.812, 11.944], [4.436, 5.568, 5.962], [0.708, 10.421, 5.9], [0.593, 2.972, 9.996], [4.964, 9.688, 5.96], [10.241, 6.297, 6.755], [1.336, 2.779, 5.857], [2.771, 6.116, 15.485], [4.499, 4.995, 11.574], [8.106, 0.176, 11.84], [3.665, 2.251, 12.05], [9.562, 0.416, 11.167], [3.277, 5.994, 11.949], [9.377, 5.255, 10.418], [2.011, 4.146, 6.49], [0.08, 9.666, 11.39], [1.316, 8.785, 7.987], [4.153, 4.334, 8.441], [2.092, 2.59, 12.085], [5.995, 3.208, 6.432], [0.04, 7.7, 5.977], [4.352, 5.691, 7.582], [0.326, 7.002, 11.743], [0.272, 8.608, 13.817], [7.597, 3.036, 6.326], [9.241, 5.176, 6.088], [3.19, 10.067, 9.709], [0.628, 2.953, 11.6], [6.327, 7.14, 10.985], [9.753, 3.099, 7.798], [8.786, 6.002, 13.021], [5.626, 4.54, 5.567], [3.855, 8.33, 7.882], [4.02, 8.399, 6.252], [4.667, 7.1, 5.516], [5.421, 1.825, 5.828], [1.115, 1.322, 8.008], [5.772, 10.348, 10.644], [2.792, 3.655, 7.843], [5.012, 0.698, 8.178], [2.661, 8.774, 8.904], [3.067, 4.83, 5.448], [4.479, 3.634, 12.408], [8.626, 5.834, 9.143], [2.052, 8.731, 18.6], [7.874, 0.068, 17.806], [2.32, 1.995, 23.551], [7.472, 7.992, 17.896], [7.543, 4.187, 19.491], [6.36, 4.528, 15.12], [7.57, 8.393, 23.124], [2.318, 5.806, 22.029], [0.57, 8.394, 23.127], [0.57, 3.142, 23.126], [7.57, 6.92, 21.736], [9.592, 8.254, 19.331], [0.569, 9.644, 21.542], [2.3, 0.318, 19.928], [0.57, 1.671, 21.736], [5.821, 7.248, 23.55], [0.57, 4.394, 21.544], [2.267, 1.626, 18.063], [9.318, 9.687, 23.498], [0.743, 1.209, 14.935], [2.079, 3.085, 19.273], [0.516, 0.447, 17.796], [9.319, 1.995, 23.55], [7.021, 2.281, 19.07], [4.07, 8.392, 23.127], [7.569, 1.67, 21.736], [7.76, 9.159, 16.087], [5.819, 5.806, 22.028], [4.057, 0.644, 18.066], [9.195, 5.597, 19.875], [5.866, 10.144, 19.619], [5.968, 5.484, 19.94], [2.319, 7.246, 23.552], [9.321, 5.805, 15.907], [5.818, 0.557, 22.026], [9.319, 7.246, 23.552], [5.149, 1.985, 15.782], [4.297, 7.522, 18.865], [4.067, 4.392, 21.545], [0.566, 4.421, 19.378], [7.569, 9.643, 21.54], [0.906, 3.165, 15.474], [4.068, 9.642, 21.543], [5.929, 10.09, 16.218], [2.317, 9.688, 23.5], [2.319, 0.557, 22.027], [0.57, 6.921, 21.737], [9.32, 0.558, 22.025], [5.819, 1.997, 23.551], [5.819, 4.438, 23.502], [0.493, 5.875, 18.02], [9.424, 3.109, 19.568], [7.569, 3.142, 23.127], [4.07, 1.67, 21.737], [1.948, 4.82, 14.928], [4.069, 6.919, 21.74], [7.567, 4.393, 21.543], [2.316, 4.437, 23.503], [7.766, 9.324, 19.395], [9.32, 5.807, 22.028], [9.166, 6.683, 17.806], [7.861, 5.019, 17.72], [9.281, 0.318, 19.88], [4.512, 0.255, 14.828], [3.925, 9.455, 19.358], [9.319, 4.436, 23.5], [2.314, 5.701, 19.887], [0.724, 9.682, 15.516], [5.82, 9.688, 23.5], [0.53, 9.628, 19.449], [8.168, 4.179, 15.829], [4.069, 3.142, 23.128], [7.379, 7.673, 14.878], [9.44, 1.386, 14.082], [4.166, 5.515, 19.056], [2.729, 2.698, 16.414], [6.054, 1.278, 17.568], [1.957, 7.444, 15.803], [2.756, 10.058, 15.446], [7.871, 2.345, 16.696], [1.997, 7.043, 17.781], [9.822, 8.351, 16.512], [9.315, 7.155, 14.521], [4.494, 3.958, 16.02], [9.194, 1.723, 18.163], [9.065, 10.31, 15.092], [4.248, 5.992, 14.805], [0.146, 3.082, 17.315], [5.938, 10.119, 13.393], [6.159, 6.288, 14.209], [3.256, 5.573, 17.064], [9.518, 3.242, 14.645]]}, "structure_after_r2SCAN": {"cell_angstrom": [10.5, 10.5, 29.0], "elements": "O O O O O Si O Si O O O O Si O Si O Si O Si O O O O Si O Si Si Si O Si O O O Si O Si Si O Si Si O O Si O O Si O Si O O O O O O O Si Si O O O O Si O O O O O O Si O O Si O O O O Hf O Hf Hf Hf Hf O O O O O O O Hf O O O O O O Hf O Hf Hf O O O O O O Hf O O O O Hf O Hf O O O Hf O Hf O O O O Hf O O O O O Hf Hf Hf O O Hf Hf O O Hf O Hf Hf Hf O Mg Zr O Zr O O O Mg O Mg Zr Zr O O O O Mg O O", "tags": "11101000101010011001111111101001000111111101001000110011101000000100001011211122222121222121112122121111212211212121222222112212221211111211211211111111111111111111", "positions_angstrom": [[4.2, 1.748, 10.593], [2.418, 7.483, 9.851], [5.82, 3.768, 17.584], [7.817, 4.798, 8.214], [0.497, 4.447, 12.11], [1.522, 1.25, 6.463], [5.402, 3.393, 7.957], [4.64, 0.647, 6.594], [7.081, 8.227, 11.788], [2.52, 8.545, 5.643], [4.28, 4.617, 10.001], [1.077, 5.396, 6.943], [4.613, 0.426, 9.746], [9.558, 6.74, 8.175], [8.636, 4.002, 7.057], [9.563, 0.962, 9.63], [3.34, 7.427, 11.177], [3.071, 0.876, 6.349], [10.462, 2.067, 8.816], [4.857, 7.691, 10.614], [2.59, 8.522, 12.109], [7.361, 6.79, 9.65], [4.081, 1.286, 13.322], [9.987, 5.693, 11.878], [10.175, 1.754, 12.099], [0.95, 8.52, 12.227], [6.742, 9.837, 11.896], [1.106, 8.886, 6.36], [6.064, 5.738, 11.732], [4.436, 5.568, 5.962], [0.708, 10.421, 5.9], [0.668, 2.939, 9.983], [4.964, 9.688, 5.96], [10.241, 6.297, 6.755], [1.336, 2.779, 5.857], [3.581, 6.076, 15.194], [4.6, 4.975, 11.554], [8.2, 0.088, 11.756], [3.788, 2.225, 12.1], [9.658, 0.447, 11.182], [3.412, 6.01, 11.949], [9.35, 5.272, 10.432], [2.011, 4.146, 6.49], [0.239, 9.742, 11.38], [1.316, 8.785, 7.987], [4.153, 4.334, 8.441], [2.198, 2.558, 12.131], [5.995, 3.208, 6.432], [0.04, 7.7, 5.977], [4.352, 5.691, 7.582], [0.335, 7.091, 11.728], [0.662, 8.621, 13.793], [7.597, 3.036, 6.326], [9.241, 5.176, 6.088], [3.215, 10.052, 9.711], [0.749, 2.958, 11.591], [6.37, 7.124, 10.86], [9.753, 3.099, 7.798], [8.943, 5.891, 13.059], [5.626, 4.54, 5.567], [3.855, 8.33, 7.882], [4.02, 8.399, 6.252], [4.667, 7.1, 5.516], [5.421, 1.825, 5.828], [1.115, 1.322, 8.008], [5.856, 10.267, 10.569], [2.792, 3.655, 7.843], [5.012, 0.698, 8.178], [2.661, 8.774, 8.904], [3.067, 4.83, 5.448], [4.61, 3.62, 12.394], [8.626, 5.834, 9.143], [2.842, 8.638, 18.407], [8.549, 0.072, 17.66], [3.15, 1.866, 23.357], [8.192, 7.944, 17.806], [8.417, 4.159, 19.313], [7.104, 4.496, 14.922], [8.4, 8.264, 22.93], [3.149, 5.677, 21.834], [1.4, 8.265, 22.932], [1.4, 3.013, 22.932], [8.4, 6.791, 21.542], [10.355, 8.19, 19.196], [1.399, 9.515, 21.347], [3.098, 0.221, 19.705], [1.401, 1.542, 21.542], [6.651, 7.119, 23.356], [1.4, 4.265, 21.349], [3.04, 1.467, 17.761], [10.148, 9.558, 23.303], [1.278, 1.168, 14.765], [2.888, 2.957, 18.947], [1.213, 0.322, 17.567], [10.149, 1.866, 23.356], [7.907, 2.294, 18.784], [4.901, 8.264, 22.933], [8.399, 1.541, 21.542], [8.316, 9.114, 16.032], [6.649, 5.677, 21.834], [4.89, 0.636, 17.876], [10.028, 5.523, 19.681], [6.648, 10.121, 19.563], [6.778, 5.369, 19.728], [3.15, 7.117, 23.358], [10.096, 5.847, 15.745], [6.649, 0.428, 21.831], [10.15, 7.117, 23.357], [5.974, 2.002, 15.5], [5.121, 7.478, 18.668], [4.898, 4.263, 21.351], [1.442, 4.326, 19.15], [8.399, 9.514, 21.346], [1.69, 3.09, 15.238], [4.898, 9.514, 21.348], [6.548, 10.111, 16.078], [3.147, 9.559, 23.306], [3.149, 0.428, 21.832], [1.4, 6.792, 21.543], [10.15, 0.429, 21.831], [6.65, 1.868, 23.356], [6.649, 4.309, 23.308], [1.307, 5.826, 17.828], [10.278, 3.047, 19.342], [8.4, 3.013, 22.932], [4.9, 1.541, 21.543], [2.822, 4.702, 14.721], [4.899, 6.79, 21.546], [8.398, 4.264, 21.349], [3.147, 4.308, 23.309], [8.537, 9.312, 19.241], [10.15, 5.678, 21.833], [9.966, 6.657, 17.682], [8.642, 4.997, 17.53], [10.097, 0.259, 19.679], [4.962, 0.324, 14.852], [4.745, 9.4, 19.17], [10.149, 4.307, 23.305], [3.176, 5.553, 19.671], [1.238, 9.732, 15.492], [6.65, 9.559, 23.305], [1.322, 9.523, 19.259], [8.919, 4.248, 15.633], [4.9, 3.013, 22.933], [7.981, 7.689, 14.767], [9.864, 1.491, 14.284], [5.007, 5.462, 18.796], [3.535, 2.507, 16.098], [6.814, 1.374, 17.316], [2.735, 7.375, 15.504], [3.268, 10.141, 15.653], [8.733, 2.304, 16.347], [2.806, 7.002, 17.475], [10.491, 8.346, 16.45], [9.87, 7.189, 14.426], [5.237, 3.93, 15.727], [9.956, 1.675, 17.952], [9.606, 10.304, 15.085], [5.03, 5.96, 14.477], [0.984, 2.976, 17.08], [6.062, 10.066, 13.305], [6.974, 6.232, 13.898], [4.099, 5.566, 16.795], [10.318, 3.373, 14.458]]}, "run_times": ["melt and quench of 2 cells with the learned potential PET-MAD, 64 runs (164 atoms): 2,145 to 4,724 s each on 4 vCPUs (AMD EPYC, Intel Xeon).", "r²SCAN relaxation, 127 runs (164 atoms): 98 to 1,416 s each on 16 vCPUs (AMD EPYC, Intel Xeon).", "HSE06 single point, 4 runs (164 atoms): 370 to 740 s each on 16 vCPUs (AMD EPYC, Intel Xeon)."]}